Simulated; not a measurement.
{"formula": "Sr2CuHfSe5", "space_group": "Cmc2_1", "property": "plasma frequency and Fermi velocity", "method": {"name": "r²SCAN+rVV10", "program": "The DFT code and BoltzTraP2 26.3.1", "known_error": "In our tests on 28 metals, its plasma frequencies missed the measured ones by 13% in the median and were mostly too high, most of all in the magnets Fe and FeSn, at 1.7 and 2.6 times the measured."}, "notes": ["BoltzTraP2 interpolated the bands from 1602 irreducible k-points. The sums over the Fermi surface are at 300 K, without spin–orbit coupling. The plasma frequency is Drude's, unscreened. All electrons are taken to have one mean free path λ, which isn't calculated. Correlations that make electrons heavier are left out."], "structure": {"cell": {"a": 3.967, "b": 17.894, "c": 12.468}, "sites": [["Sr", "4a", 0, 0.1182, 0], ["Sr", "4a", 0, 0.1206, 0.3613], ["Cu", "4a", 0, 0.4353, 0.2577], ["Hf", "4a", 0, 0.1963, 0.6714], ["Se", "4a", 0, 0.0456, 0.6569], ["Se", "4a", 0, 0.297, 0.0259], ["Se", "4a", 0, 0.3031, 0.3205], ["Se", "4a", 0, 0.3445, 0.6791], ["Se", "4a", 0, 0.4997, 0.4226]], "relaxed_in": "r²SCAN+rVV10", "starting_structure": "a calculated one from the Alexandria database"}, "values": {"plasma_frequency_eV": 1.7, "rms_fermi_velocity_1e5_m_per_s": 2.66, "resistivity_times_mean_free_path_1e-16_ohm_m2": 47.5, "lowest_plasma_frequency_eV": 0.64, "highest_plasma_frequency_eV": 2.39, "resistivity_times_mean_free_path_along_best_axis_1e-16_ohm_m2": 25.9, "resistivity_times_mean_free_path_along_worst_axis_1e-16_ohm_m2": 263}, "ground_state": {"method": "r²SCAN+rVV10", "program": "dft", "energy_above_hull_meV_per_atom": 37, "magnetic_order": "none"}, "notes_on_the_results": {"notes": ["The plasma frequency is 2.39 eV along a, 1.59 along c and 0.64 along b, with a root mean square of 1.70. On their own k-mesh, these sums have 0.38 states per eV and atom at the Fermi level.", "The resistivity times λ is 25.9 × 10⁻¹⁶ Ω m² along a, 48.2 along c and 263 along b, with a harmonic mean of 47.5."]}, "run_times": {"this_property": ["r²SCAN+rVV10 single point with band energies, 10 runs (18 atoms, 120 k-points): from 30 s (bands at 48 k-points) to 3.4 min (bands at 605 k-points) on 16 vCPUs, summing to 19 min.", "BoltzTraP2, band interpolation and Boltzmann transport, 5 runs (18 atoms, 6 bands): from 2 s (48 irreducible k-points) to 16 s (1,602 irreducible k-points) on 4 vCPUs (AMD EPYC), summing to 28 s.", "Together these used 5.2 vCPU-hours."]}}